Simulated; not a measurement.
{"formula": "Zr12PdZn3", "space_group": "P4/mmm", "property": "optical response and colour of a metal", "method": {"name": "r²SCAN", "program": "dft", "known_error": "In our tests on 21 metals, its reflectance near 633 nm missed the measured one by 4 percentage points in the median, but by 19 to 28 in copper, TiN and AuAl₂, and in an earlier test by 38 in VN."}, "notes": ["The spectrum is that of independent particles, without local fields or spin–orbit coupling. The free electrons' damping isn't calculated, but taken as 0.1 eV. The transitions between bands are smeared by 0.1 eV, and their lifetimes, which would smooth peaks and dips, are left out.", "A reflectance is a flat surface's at normal incidence, and the colour is that of its mirror reflection in daylight. They and ε are means over polarisations. The film is free-standing and has that mean ε, and the sunlight is AM1.5G. The sphere is far smaller than the wavelength, and a value for a range is a mean over photon energy.", "The lowest plasmon is taken as the first energy at which ε₁ rises through zero with an ε₂ under 2, or under 5 if that zero is sharp. The strongest peak of energy loss can lie far higher. Over 8 eV ε₁ often grazes zero, so the plasmon can be many eV wide, and another zero could have counted. Its energy hasn't been tested against measurement."], "values": {"unscreened_plasma_energy_of_free_electrons_eV": 2.87, "least_unscreened_plasma_energy_over_polarisations_eV": 2.38, "polarisation_of_plasmon_and_onset": "across c", "lowest_plasmon_eV": 14.48, "interband_onset_eV": null, "reflectance_percent": {"450 nm": 55, "550 nm": 63, "633 nm": 66, "650 nm": 66}, "permittivity_at_633_nm": {"ε1": -10, "ε2": 24}, "interband_ε2": {"0.5 eV": 101, "0.75 eV": 62, "1 eV": 49, "1.25 eV": 43, "1.5 eV": 37, "2 eV": 23, "3 eV": 12, "5 eV": 6.4}, "plasmonic_quality_−ε1/ε2_at_633_nm": 0.43, "colour_CIELAB": {"L*": 83, "a*": 0, "b*": 8, "C*": 8}, "sunlight_absorbed_by_an_opaque_piece_percent": 35, "daylight_through_a_10_nm_film_percent": 22, "width_of_hyperbolic_range_eV": 0.0, "absorption_of_a_small_sphere_in_water_um2_per_um3": {"400 to 700 nm": 17, "700 to 1350 nm": 3.7}, "mean_interband_ε2_from_800_to_2500_nm": 54}, "structure": {"cell": {"a": 4.324, "c": 17.497}, "sites": [["Zr", "1a", 0, 0, 0], ["Zr", "1b", 0, 0, 0.5], ["Zr", "2g", 0, 0, 0.2501], ["Zr", "4i", 0, 0.5, 0.1271], ["Zr", "4i", 0, 0.5, 0.3758], ["Pd", "1c", 0.5, 0.5, 0], ["Zn", "1d", 0.5, 0.5, 0.5], ["Zn", "2h", 0.5, 0.5, 0.2509]], "relaxed_in": "r²SCAN", "starting_structure": "a calculated one from the Alexandria database"}, "ground_state": {"method": "r²SCAN", "program": "dft", "energy_above_hull_meV_per_atom": 82, "magnetic_order": "none"}, "notes_on_the_results": {"notes": ["The free electrons' plasma energy is 2.87 eV (3.1 across c and 2.4 along c). The plasmon is given for light polarised across c, where the crystal conducts best. That polarisation's ε₁ first rises through zero at 3.23 eV, but with an ε₂ of 12 that is too damped to count as a plasmon. The lowest zero that is sharp, or has little loss, is the plasmon at 14.48 eV.", "Up to 8 eV, the mean ε₂ of the transitions between bands has local peaks of 16 at 3.6 eV and 6.9 at 7.4 eV. For light polarised across c, the ε₂ of the transitions between bands is already over 1 at 0.3 eV, the lowest energy that is looked at, so no onset is given. A clear window, in which it stays under 1 just above the plasmon, is looked for only where the plasmon lies under 5 eV.", "Between 0.5 and 5 eV, a small sphere of it in water absorbs with its most prominent peak at 3.08 eV, where its cross-section for each volume is 29 μm² per μm³ and ε is −1.1 + 11i for the polarisation that absorbs most. By 5 eV that cross-section has risen further, to 83. The sphere's plasmon needs ε₁ near −3.5 and a small ε₂.", "From 3.15 eV to 3.23 eV, ε₁ is negative for one polarisation and positive for another, and that is the widest of several such stretches. But to count as hyperbolic it has to be larger in size than ε₂ in both, and no such range is 0.05 eV wide. Within that stretch it comes nearest at 3.18 eV, where ε is −0.63 + 12i across c and 0.48 + 11i along c."]}, "run_times": {"this_property": ["r²SCAN single point with independent-particle optics (16 atoms, 196 k-points, 98-point k-mesh for the optics, 259 bands, k·p interpolation between the k-points): 3.6 min on 4 vCPUs (Intel Xeon)."]}}